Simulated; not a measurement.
{"formula": "InAlIrO6", "space_group": "P-31c", "property": "magnetic ordering temperature, exchange couplings and magnons", "method": {"name": "r²SCAN linear response, with a classical Monte Carlo", "program": "The DFT code and UppASD 6.0.2", "known_error": "On insulators it came within a fifth of the measured ordering temperature for 10 of 16 in our first test, but within a quarter for only 3 of 11 in a second, where it gave 0.5 to 5 times the measured one."}, "notes": ["These values belong to the calculated collinear order, which may well not be the real one, and another order would have others.", "The spins are turned slightly, with all the electrons free to relax, and the energy is mapped on E = −Σ J e·e over pairs of unit vectors, so a positive J favours parallel spins.", "The response is on a k-mesh of 64 points, with 372 empty bands and a smearing of 0.05 eV.", "The model leaves out anisotropy, which can hold a collinear order against a small gain.", "The Curie–Weiss temperature is much rougher than an ordering temperature, and can have the wrong sign where couplings compete.", "A coupling's neighbours are the number of such pairs that an atom of its first site has, on average.", "With the same couplings, quantum spins S would have mean-field and Curie–Weiss temperatures (S + 1)/S times as large as these classical ones.", "The values leave out spin–orbit coupling.", "The remaining notes are on the crystal's structure and ground state.", "The magnetic orders were compared without spin–orbit coupling, which is strong on Ir, and can change which is lowest.", "r²SCAN can choose the wrong magnetic order, or give one to a crystal that really has none."], "caution": "Some of these results are doubtful; see the notes after them.", "values": {"neel_temperature_K": null, "mean_field_temperature_K": null, "curie_weiss_temperature_K": -469, "model_keeps_the_order": false, "magnon_bandwidth_meV": null, "mean_spins_with_what_they_induce_μB": {"Ir": 2.65}, "chief_couplings": [{"pair": "Ir–Ir", "distance_Å": 4.99, "neighbours": 6, "spins": "67% opposed", "J_meV": -17.3}, {"pair": "Ir–Ir", "distance_Å": 5.39, "neighbours": 6, "spins": "67% opposed", "J_meV": {"from": -2.8, "to": -2.0}}, {"pair": "Ir–Ir", "distance_Å": 8.64, "neighbours": 6, "spins": "67% opposed", "J_meV": -0.6}]}, "structure": {"cell": {"a": 4.991, "c": 9.112}, "sites": [["In", "2b", 0, 0, 0], ["Al", "2c", "1/3", "2/3", 0.25], ["Ir", "2d", "2/3", "1/3", 0.25], ["O", "12i", 0.0054, 0.3606, 0.1373]], "relaxed_in": "r²SCAN", "starting_structure": "a calculated one from the Alexandria database"}, "ground_state": {"method": "r²SCAN", "program": "dft", "energy_above_hull_meV_per_atom": 42, "magnetic_order": "antiferromagnetic", "kind_of_order_is_decided_in_this_method": false}, "notes_on_the_results": {"notes": ["In this calculation it is an insulator. The moment on O (0.17 μB) counts as induced, and not as a spin.", "All of one atom's couplings add up to: Ir +38.9 meV. In such a sum each counts as positive where it favours this order. The model fades them out between 7 and 14 Å, and each sum is of the faded ones, though the chief couplings are given whole. Pairs that the crystal's symmetry relates have different couplings in this order, which no Heisenberg model on a rigid lattice would give. The couplings are therefore averaged, and then add up to: Ir +37.3 meV. In the model, parallel spins lie 79 meV per spin above this order, with the structure held.", "Cooled in UppASD, the model ends in a spiral or canted state, 6.2 meV per spin below this order. That gain is 24.8% of the cooled state's energy. In that state the Ir–Ir pairs at 4.99 Å that are parallel in this order have a mean cosine of −0.65, and the Ir–Ir pairs at 4.99 Å that are opposed in this order have a mean cosine of −0.42. That is for the averaged couplings. With those that were calculated, a small turn lowers this order's energy markedly, so a canted state or another order may lie lower.", "In a classical Monte Carlo (UppASD) the cooled state orders at 56 K, against 191 K in mean field. Since that state isn't the collinear order that was calculated, neither of its temperatures is given as a value. Couplings from small turns may not hold so far from the calculated order, so they suggest only that turning some spins would lower it. In one direction its order has next to no stiffness, since its layers or chains are hardly coupled or since couplings cancel, and a lone layer or chain of such spins never quite orders. So the Monte Carlo's figure is only an estimate: the temperature at which the order spreads across the finite sample that was simulated, or across one of its layers. Whether and where the real crystal orders would depend on its anisotropy and on quantum fluctuations, which are left out.", "The remaining notes are on the crystal's structure and ground state.", "The magnetic order is undecided, since the states that were compared may fill their orbitals differently.", "Without a U, the gap in r²SCAN of a compound with moments on an open d shell can be several times too narrow."]}, "run_times": {"this_property": ["r²SCAN single point (36 atoms, 54 k-points, spin-polarised, light settings): 12 s on 16 vCPUs (AMD EPYC).", "r²SCAN single point with exchange couplings (36 atoms, 64 k-points, spin-polarised): 18 min on 16 vCPUs (AMD EPYC).", "UppASD, classical Heisenberg Monte Carlo temperature scan with the model's ground state (4 spins and 256 couplings per cell, supercells of some thousands of spins): 2.2 min on 16 vCPUs (AMD EPYC).", "Together these used 5.4 vCPU-hours."]}}